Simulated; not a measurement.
{"formula": "ScTi2Mo", "space_group": "P4/mmm", "property": "electric field gradients and quadrupole couplings", "method": {"name": "r²SCAN", "program": "dft", "known_error": "In our tests on 74 crystals, none a known magnet or with a U, 83 quadrupole couplings lay typically 10% from the measured ones, but small ones can be far off, and in four salts with nearly degenerate d orbitals Fe's Mössbauer splittings were mostly 1.6 to 3 times too large."}, "notes": ["The gradients are for atoms at rest. Vzz is the tensor's principal value of largest size. A coupling is the size of eQVzz/h, for the isotope's tabulated quadrupole moment Q (Stone, IAEA, INDC(NDS)-0833, 2021).", "The gradients are those of the magnetic state, whose order, uneven filling of the orbitals or slight distortion can give a site a gradient or an asymmetry that the structure's symmetry forbids. Where it makes a site's atoms differ, the largest is given. An NQR line leaves out the hyperfine field of that order, which would split it."], "caution": "Some of these results are doubtful; see the notes after them.", "values": {"sites": {"Sc": {"Vzz_1e21_V_per_m2": -1.8, "asymmetry": 0.0, "Vzz_axis": "along c", "isotope": "45Sc", "quadrupole_coupling_size_MHz": 9.55, "highest_NQR_line_MHz": 2.05}, "Ti": {"Vzz_1e21_V_per_m2": 1.6, "asymmetry": 0.0, "isotope": "49Ti", "quadrupole_coupling_size_MHz": 9.56, "highest_NQR_line_MHz": 2.05}, "Mo": {"Vzz_1e21_V_per_m2": 5.82, "asymmetry": 0.0, "isotope": "95Mo", "quadrupole_coupling_size_MHz": 3.1, "highest_NQR_line_MHz": 0.929}}}, "structure": {"cell": {"a": 3.261, "c": 6.964}, "sites": [["Sc", "1a", 0, 0, 0], ["Ti", "2h", 0.5, 0.5, 0.2983], ["Mo", "1b", 0, 0, 0.5]], "relaxed_in": "r²SCAN", "starting_structure": "a calculated one from the Alexandria database"}, "ground_state": {"method": "r²SCAN", "program": "dft", "energy_above_hull_meV_per_atom": 70, "magnetic_order": "ferrimagnetic", "kind_of_order_is_decided_in_this_method": false}, "notes_on_the_results": {"notes": ["At Ti and Mo, a coarser mesh of k-points may change the gradient by up to a quarter, or by 0.04 × 10²¹ V/m² where it is small.", "The remaining notes are on the crystal's structure and ground state.", "The magnetic order is undecided, since the lowest states are too close to rank with confidence. DFT often gives a metal weak moments that the real one lacks, so this one's may not be real."]}, "run_times": {"this_property": ["r²SCAN single point with electric field gradients, 2 runs (4 atoms, spin-polarised): 30 s (5,184 k-points) and 52 s (13,750 k-points) on 16 vCPUs (AMD EPYC)."]}}